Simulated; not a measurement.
{"formula": "Mg4TeSe3", "space_group": "R3m", "property": "point defect", "of": {"defect": "Al on Mg's site", "site": ["Mg", "3a", 0, 0, 0]}, "method": {"name": "r²SCAN+rVV10 supercell at one k-point, searched from several starting structures in PBEsol, corrected for its size, and set against HSE06's band edges", "program": "VASP 6.6.1, with our DFT code for the band edges and the permittivity, and pydefect 0.10.1 for the correction", "known_error": "Twenty donors' levels were 0.15 eV from measured ones on average, but the seven deeper than 0.1 eV were 0.4 off and the worst 1.4; formation energies were 0.5 eV off for Schottky and Frenkel pairs, nearly all in halides, and a like calculation of neutral oxygen vacancies was 0.8 eV off."}, "notes": ["Charges from +1 to −1 were calculated, in a supercell of 56 atoms whose images lie 11.3 Å apart. There, at one mean-value k-point, away from Γ, VASP relaxed 14 defect structures with PBEsol, and then, with r²SCAN+rVV10, the best at each charge that the defect held. A relaxation stops, often at its first step in the second functional, once it is predicted to gain under 4 meV more in the first or 8 meV in the second, and that gain is counted. One that runs out of steps may have up to 50 meV left. The size correction (after Kumagai and Oba) uses a static permittivity of 6.9. Of three sites it is on the one that is lowest at a charge of +1, by 0.46 and 0.51 eV in PBEsol. Its other charges were started only there, and on another site its levels may differ. Of the four sites that Mg has, only three were calculated.", "The remaining notes are on the crystal's structure and ground state.", "The gap in r²SCAN+rVV10 is typically 20 to 30% too narrow, by our tests.", "With spin–orbit coupling a gap in r²SCAN+rVV10 is usually too narrow, so it needn't be nearer the real one than the gap without."], "caution": "Some of these results are doubtful; see the notes after them.", "structure": {"cell": {"a": 4.278, "c": 42.023}, "sites": [["Mg", "3a", 0, 0, 0], ["Mg", "3a", 0, 0, 0.2403], ["Mg", "3a", 0, 0, 0.4936], ["Mg", "3a", 0, 0, 0.7467], ["Te", "3a", 0, 0, 0.3065], ["Se", "3a", 0, 0, 0.0611], ["Se", "3a", 0, 0, 0.5547], ["Se", "3a", 0, 0, 0.8078]], "relaxed_in": "r²SCAN+rVV10", "starting_structure": "a calculated one, made by putting other elements into a structure from the Materials Project or the Crystallography Open Database and relaxing it with the learned potential PET-OMat"}, "values": {"host_band_gap_eV": 2.46, "stable_charges": [1, 0], "further_charges_may_be_stable": true, "transition_levels": [{"charges": "+1/0", "above_valence_band_eV": null, "below_conduction_band_eV": null}], "formation_energy_with_fermi_level_at_valence_band_top_eV": {"+1": -1.41, "0": null, "-1": 3.49}, "formation_energy_with_fermi_level_in_mid_gap_eV": -0.18, "growth_for_these_energies": {"favours_the_defect": "most", "chemical_potentials_from_elements_at_0_K_eV": {"Al": 0.0, "Mg": -1.14}, "in_equilibrium_with": ["the phases into which the crystal would decompose, in its place", "elemental Al", "solid MgTe from the Materials Project", "solid MgAl₂Te₄ (structure by analogy)"]}, "unpaired_electrons": {"+1": 0, "0": 1}}, "ground_state": {"method": "r²SCAN+rVV10", "program": "our DFT code", "energy_above_hull_meV_per_atom": 37, "magnetic_order": "none"}, "notes_on_the_results": {"notes": ["Aligned by the mean electrostatic potential, HSE06's valence-band top lies 0.28 eV below r²SCAN+rVV10's, and its conduction-band bottom 0.03 eV above r²SCAN+rVV10's, whose gap is 2.15 eV with the supercell's settings. These values leave out spin–orbit coupling, which narrows the ground state's gap by 0.27 eV. Unless it is said below, a deep level stays put while those edges move, so its depth changes by that edge's shift.", "It isn't known whether the defect can turn negative.", "At a charge of +1, it has 1 Se at 2.44 Å and 3 Te at 2.60 Å, where Mg had 1 Se at 2.57 Å and 3 Te at 2.72 Å. At a charge of 0 the defect has the localised electron. 28% of its orbital is on one Al, with 20% on one Se and 32% in all on two Te nearby. The Al's bond to Se, of 2.44 Å, lengthens by 0.13 Å, and its 3 bonds to Te, of 2.60 Å, lengthen by between 0.09 and 0.19 Å. The Al moves 0.46 Å relative to those neighbours.", "At a charge of −1 it or the atoms near it can rearrange, but the best such structure that was found misses being stable by 0.15 eV where it comes nearest: it has 1 Se at 2.54 Å, 2 Te at 2.68 Å and 3 Mg at 2.88 to 3.00 Å, where Mg had 1 Se at 2.57 Å and 3 Te at 2.72 Å (of which 1 Te is now 3.86 Å away), and lies 1.4 Å off the site.", "These energies put the crystal 37 meV per atom above its competing phases of other formulas, so it is taken as level with them, which narrows the chemical potentials' range or fixes them.", "The following capture's numbers are only for information, and aren't settled, since the energy of one of its two charges isn't. At a charge of 0 the defect can capture a hole from the valence-band top, which frees 2.29 eV. The atoms then move, by 7.0 amu^½ Å in mass-weighted distance, and give 1.03 eV to phonons, so the emission peaks at 1.26 eV. Of that relaxation, 0.12 eV is the correction for the cell's size, mostly for the ions' polarisation beyond it. The motion and its forces are only those within the cell. By the forces that set off that motion, the phonons' mean energy is 23 meV, and so the Huang–Rhys factor is 45. That makes the band 0.36 eV wide at half its height in the cold, and 0.56 eV at 300 K. The two states' parabolas cross 0.39 eV up, which is the classical barrier to capture without light. Any error in HSE06's gap passes into these energies.", "At a charge of 0 the electron is loosely trapped. In our tests such ones came out up to 1.1 eV deeper than in HSE06, so that charge's energy and levels aren't settled.", "These numbers aren't settled, and are only for information. With the Fermi level at the valence-band top, the formation energy came out at 0.89 eV at a charge of 0. A localised carrier's energy is from an orbital of the distorted cell without it, and moves with its band edge from r²SCAN to HSE06. Counted from the valence-band top, the runs put the level (+1/0) at 2.29 eV.", "With the Fermi level less than 1.41 eV above the valence-band top its energy is below zero, so it would form until it had pushed the Fermi level back.", "Only the nearest neighbours are listed, so longer bonds may be left out. HSE06 often makes so wide a gap too narrow, by a few tenths of an eV or, in the widest, by over 2 eV, so levels may lie further from one edge or both than is given, and one just inside the true gap may be missed. The edges' error also passes into the formation energies of charged states, and of those with a shallow or localised carrier."]}, "run_times": {"this_property": ["Our DFT code, r²SCAN single point, 2 runs (8 atoms): 5 s (49 k-points) and 6 s (196 k-points) on 4 vCPUs (AMD EPYC 9R45).", "Our DFT code, r²SCAN single point with band energies, 3 runs (8 atoms): from 6 s (49 k-points, bands at 8 k-points) to 15 s (49 k-points, bands at 41 k-points) on 4 vCPUs, summing to 30 s.", "Our DFT code, HSE06 single point with band energies (8 atoms, 49 k-points, bands at 1 k-point): 48 s on 16 vCPUs (Intel Xeon).", "Our DFT code, r²SCAN DFPT Γ-point phonons, permittivity and Born charges with their ground state (8 atoms, 100 k-points, further k-points of its own for the field's response): 5 s on one H100 GPU.", "pydefect, finite-size charge corrections, 16 runs: 1 to 3 s each on 4 vCPUs, summing to 34 s.", "Its runs, timed or not, include those on the perfect crystal, and any on an element, but not those behind its hull of competing phases."]}}